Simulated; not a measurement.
{"formula": "K3PtIn3O8", "space_group": "R-3m", "property": "spin–orbit splittings at the band edges", "method": {"name": "r²SCAN with spin–orbit coupling", "program": "dft", "known_error": "In our tests on 11 semiconductors with no atom heavier than tellurium, r²SCAN's split-off energies were typically 5% under the measured ones (in Carrier and Wei, arXiv:cond-mat/0403409), while its gaps are usually too narrow, and its spin splittings have had only one test against measurement (Sakano et al., arXiv:1205.3005)."}, "notes": ["The bands, and so the gap, were made self-consistent with spin–orbit coupling, with no atom moved.", "The crystal has an inversion, which with time reversal keeps every level twofold, so no band's spins are split.", "Coordinates of k are in the reciprocal axes of the conventional cell.", "The remaining notes are on the crystal's structure and ground state.", "The gap of an oxide of Zn, Cd, In or tetravalent Sn in r²SCAN is often half the real one.", "With spin–orbit coupling a gap in r²SCAN is usually too narrow, so it needn't be nearer the real one than the gap without."], "structure": {"cell": {"a": 6.51, "c": 18.417}, "sites": [["K", "9d", 0.5, 0, 0.5], ["Pt", "3a", 0, 0, 0], ["In", "9e", 0.5, 0, 0], ["O", "6c", 0, 0, 0.2722], ["O", "18h", 0.1561, 0.8439, 0.0575]], "relaxed_in": "r²SCAN", "starting_structure": "a guess, made by putting other elements into another crystal's structure, and relaxing or resizing it with learned potentials"}, "values": {"r²SCAN_gap_without_the_coupling_eV": 2.49, "r²SCAN_gap_with_the_coupling_eV": 2.37, "valence_top_at": "zone-boundary point k = (0, 0, 1.5)", "conduction_bottom_at": "zone-boundary point k = (0, 0.5, 1)", "valence_split_off_energy_eV": 0.33, "valence_spin_splitting_meV": 0, "valence_spin_splitting_coefficient_α_eV_Å": 0, "conduction_spin_splitting_meV": 0, "conduction_spin_splitting_coefficient_α_eV_Å": 0}, "ground_state": {"method": "r²SCAN", "program": "dft", "energy_above_hull_meV_per_atom": 0, "magnetic_order": "none"}, "notes_on_the_results": {"notes": ["Without the coupling, the valence edge at the zone-boundary point k = (0, 0, 1.5) has three levels within 143 meV. With it, the second pair of levels there lies 275 meV lower than the first, and the third 423 meV lower. That fits one threefold level which the crystal field has split, with a split-off energy of 331 meV, though the levels' orbitals weren't examined. The coupling has the reverse of its sign in p orbitals, so papers often give this energy a minus sign.", "Without the coupling, the conduction edge isn't a threefold level that lies clear of the other bands, so it gets no split-off energy."]}, "run_times": {"this_property": ["r²SCAN+SOC single point with band energies (15 atoms, 50 k-points, with a search for the band edges over many further k-points): 11 s on 16 vCPUs (AMD EPYC)."]}}